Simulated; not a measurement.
{"formula": "Na2Ca3Si3O10", "space_group": "C2/c", "property": "infrared spectrum", "method": {"name": "r²SCAN, from the harmonic vibrations at Γ and the Born charges", "program": "dft", "known_error": "In our tests of r²SCAN on 200 measured infrared and Raman lines of 41 crystals, half of the frequencies were within 1.6% and nine in ten within 7%, soft ones worst, but no intensity was compared with a measurement."}, "notes": ["By symmetry, the optical modes are 25Ag + 26Bg, seen in Raman spectra alone; and 27Au + 27Bu, seen in infrared spectra alone.", "Only a few kinds of bond are examined in naming a mode's motion, so it may also stretch others.", "The lines are at their harmonic, transverse frequencies. Stability away from Γ wasn't calculated. Intensities are areas, averaged over directions and for a mole of the formula as it's written. A relative one has the largest as 100, and is null where symmetry forbids the line. Brackets give the direction of the field that is absorbed. Only the main shares of the kinetic energy are given.", "The remaining notes are on the crystal's structure and ground state.", "The gap in r²SCAN is typically 20 to 30% too narrow, by our tests."], "caution": "Some of these results are doubtful; see the notes after them.", "values": {"infrared_active_lines": 54, "strongest_line_cm-1": 918, "its_intensity_km_per_mol": 1625, "total_intensity_km_per_mol": 10396, "highest_polar_longitudinal_frequency_cm-1": 1061, "lines": [{"frequency_cm-1": 96, "symmetry": "Bg", "relative_intensity": null, "raman_active": true, "kinetic_energy": "O 47%, Ca 29%, Si 20%"}, {"frequency_cm-1": 97, "symmetry": "Au (∥ b)", "relative_intensity": 0, "raman_active": false, "kinetic_energy": "Ca 61%, O 18%, Na 16%"}, {"frequency_cm-1": 113, "symmetry": "Bu (⊥ b)", "relative_intensity": 2, "raman_active": false, "kinetic_energy": "Na 35%, O 28%, Ca 26%"}, {"frequency_cm-1": 118, "symmetry": "Ag", "relative_intensity": null, "raman_active": true, "kinetic_energy": "O 38%, Ca 32%, Si 20%"}, {"frequency_cm-1": 127, "symmetry": "Bg", "relative_intensity": null, "raman_active": true, "kinetic_energy": "O 52%, Na 32%"}, {"frequency_cm-1": 127, "symmetry": "Bu (⊥ b)", "relative_intensity": 0, "raman_active": false, "kinetic_energy": "O 39%, Ca 32%, Na 18%"}, {"frequency_cm-1": 128, "symmetry": "Ag", "relative_intensity": null, "raman_active": true, "kinetic_energy": "O 46%, Na 19%, Ca 18%"}, {"frequency_cm-1": 137, "symmetry": "Bg", "relative_intensity": null, "raman_active": true, "kinetic_energy": "O 50%, Na 34%"}, {"frequency_cm-1": 138, "symmetry": "Au (∥ b)", "relative_intensity": 1, "raman_active": false, "kinetic_energy": "Na 42%, O 37%, Ca 17%"}, {"frequency_cm-1": 152, "symmetry": "Bu (⊥ b)", "relative_intensity": 1, "raman_active": false, "kinetic_energy": "O 48%, Ca 27%"}, {"frequency_cm-1": 157, "symmetry": "Au (∥ b)", "relative_intensity": 0, "raman_active": false, "kinetic_energy": "O 46%, Ca 32%, Na 17%"}, {"frequency_cm-1": 161, "symmetry": "Bg", "relative_intensity": null, "raman_active": true, "kinetic_energy": "O 34%, Ca 28%, Si 19%"}, {"frequency_cm-1": 164, "symmetry": "Bu (⊥ b)", "relative_intensity": 2, "raman_active": false, "kinetic_energy": "Na 57%, Ca 21%, O 19%"}, {"frequency_cm-1": 164, "symmetry": "Ag", "relative_intensity": null, "raman_active": true, "kinetic_energy": "Na 69%, O 23%"}, {"frequency_cm-1": 165, "symmetry": "Au (∥ b)", "relative_intensity": 0, "raman_active": false, "kinetic_energy": "Na 45%, O 25%, Ca 22%"}, {"frequency_cm-1": 175, "symmetry": "Au (∥ b)", "relative_intensity": 0, "raman_active": false, "kinetic_energy": "Ca 40%, O 31%, Na 25%"}, {"frequency_cm-1": 179, "symmetry": "Bg", "relative_intensity": null, "raman_active": true, "kinetic_energy": "O 41%, Ca 34%, Si 17%"}, {"frequency_cm-1": 180, "symmetry": "Ag", "relative_intensity": null, "raman_active": true, "kinetic_energy": "Ca 50%, O 26%, Na 18%"}, {"frequency_cm-1": 191, "symmetry": "Ag", "relative_intensity": null, "raman_active": true, "kinetic_energy": "Na 36%, Ca 30%, O 29%"}, {"frequency_cm-1": 191, "symmetry": "Bu (⊥ b)", "relative_intensity": 2, "raman_active": false, "kinetic_energy": "Ca 70%, O 15%"}, {"frequency_cm-1": 193, "symmetry": "Bg", "relative_intensity": null, "raman_active": true, "kinetic_energy": "Na 50%, Ca 26%, O 18%"}, {"frequency_cm-1": 200, "symmetry": "Bu (⊥ b)", "relative_intensity": 3, "raman_active": false, "kinetic_energy": "Na 45%, O 33%, Ca 17%"}, {"frequency_cm-1": 202, "symmetry": "Au (∥ b)", "relative_intensity": 3, "raman_active": false, "kinetic_energy": "O 31%, Ca 29%, Si 21%"}, {"frequency_cm-1": 205, "symmetry": "Ag", "relative_intensity": null, "raman_active": true, "kinetic_energy": "O 60%, Na 20%"}, {"frequency_cm-1": 213, "symmetry": "Au (∥ b)", "relative_intensity": 0, "raman_active": false, "kinetic_energy": "Ca 37%, O 29%, Na 26%"}, {"frequency_cm-1": 213, "symmetry": "Bu (⊥ b)", "relative_intensity": 11, "raman_active": false, "kinetic_energy": "Ca 57%, O 31%"}, {"frequency_cm-1": 215, "symmetry": "Au (∥ b)", "relative_intensity": 1, "raman_active": false, "kinetic_energy": "Ca 74%"}, {"frequency_cm-1": 218, "symmetry": "Bg", "relative_intensity": null, "raman_active": true, "kinetic_energy": "O 35%, Na 34%, Ca 20%"}, {"frequency_cm-1": 220, "symmetry": "Bu (⊥ b)", "relative_intensity": 9, "raman_active": false, "kinetic_energy": "Ca 42%, O 31%, Na 24%"}, {"frequency_cm-1": 222, "symmetry": "Ag", "relative_intensity": null, "raman_active": true, "kinetic_energy": "Ca 33%, O 32%, Na 28%"}, {"frequency_cm-1": 237, "symmetry": "Bg", "relative_intensity": null, "raman_active": true, "kinetic_energy": "O 42%, Ca 25%, Na 21%"}, {"frequency_cm-1": 237, "symmetry": "Au (∥ b)", "relative_intensity": 0, "raman_active": false, "kinetic_energy": "Na 46%, O 37%"}, {"frequency_cm-1": 242, "symmetry": "Au (∥ b)", "relative_intensity": 3, "raman_active": false, "kinetic_energy": "O 53%, Ca 30%"}, {"frequency_cm-1": 242, "symmetry": "Bu (⊥ b)", "relative_intensity": 13, "raman_active": false, "kinetic_energy": "Na 48%, O 35%"}, {"frequency_cm-1": 244, "symmetry": "Ag", "relative_intensity": null, "raman_active": true, "kinetic_energy": "O 38%, Ca 33%, Na 20%"}, {"frequency_cm-1": 256, "symmetry": "Bg", "relative_intensity": null, "raman_active": true, "kinetic_energy": "Na 44%, O 26%, Ca 24%"}, {"frequency_cm-1": 259, "symmetry": "Ag", "relative_intensity": null, "raman_active": true, "kinetic_energy": "O 56%, Ca 16%, Si 15%", "motion": "bends Si₃O₁₀ groups"}, {"frequency_cm-1": 261, "symmetry": "Bu (⊥ b)", "relative_intensity": 9, "raman_active": false, "kinetic_energy": "Ca 51%, O 44%"}, {"frequency_cm-1": 262, "symmetry": "Bg", "relative_intensity": null, "raman_active": true, "kinetic_energy": "Ca 29%, O 27%, Na 27%"}, {"frequency_cm-1": 266, "symmetry": "Bg", "relative_intensity": null, "raman_active": true, "kinetic_energy": "O 58%, Ca 24%"}, {"frequency_cm-1": 270, "symmetry": "Ag", "relative_intensity": null, "raman_active": true, "kinetic_energy": "Na 54%, O 27%"}, {"frequency_cm-1": 272, "symmetry": "Au (∥ b)", "relative_intensity": 9, "raman_active": false, "kinetic_energy": "Ca 38%, O 26%, Na 24%"}, {"frequency_cm-1": 276, "symmetry": "Bu (⊥ b)", "relative_intensity": 15, "raman_active": false, "kinetic_energy": "O 42%, Ca 34%, Si 17%"}, {"frequency_cm-1": 282, "symmetry": "Bg", "relative_intensity": null, "raman_active": true, "kinetic_energy": "O 69%"}, {"frequency_cm-1": 288, "symmetry": "Bu (⊥ b)", "relative_intensity": 3, "raman_active": false, "kinetic_energy": "O 44%, Ca 37%"}, {"frequency_cm-1": 288, "symmetry": "Au (∥ b)", "relative_intensity": 32, "raman_active": false, "kinetic_energy": "O 49%, Ca 44%"}, {"frequency_cm-1": 291, "symmetry": "Ag", "relative_intensity": null, "raman_active": true, "kinetic_energy": "O 72%, Ca 24%", "motion": "bends Si₃O₁₀ groups"}, {"frequency_cm-1": 295, "symmetry": "Au (∥ b)", "relative_intensity": 8, "raman_active": false, "kinetic_energy": "O 55%, Ca 39%"}, {"frequency_cm-1": 295, "symmetry": "Bu (⊥ b)", "relative_intensity": 7, "raman_active": false, "kinetic_energy": "O 74%, Ca 21%"}, {"frequency_cm-1": 300, "symmetry": "Ag", "relative_intensity": null, "raman_active": true, "kinetic_energy": "O 43%, Si 25%, Ca 24%", "motion": "bends Si₃O₁₀ groups"}, {"frequency_cm-1": 303, "symmetry": "Bg", "relative_intensity": null, "raman_active": true, "kinetic_energy": "O 68%, Ca 15%", "motion": "bends Si₃O₁₀ groups"}, {"frequency_cm-1": 328, "symmetry": "Bu (⊥ b)", "relative_intensity": 14, "raman_active": false, "kinetic_energy": "Ca 61%, O 32%"}, {"frequency_cm-1": 345, "symmetry": "Au (∥ b)", "relative_intensity": 1, "raman_active": false, "kinetic_energy": "O 60%, Ca 29%", "motion": "bends Si₃O₁₀ groups"}, {"frequency_cm-1": 346, "symmetry": "Ag", "relative_intensity": null, "raman_active": true, "kinetic_energy": "O 92%", "motion": "bends Si₃O₁₀ groups"}, {"frequency_cm-1": 348, "symmetry": "Bg", "relative_intensity": null, "raman_active": true, "kinetic_energy": "O 86%", "motion": "bends Si₃O₁₀ groups"}, {"frequency_cm-1": 357, "symmetry": "Bu (⊥ b)", "relative_intensity": 2, "raman_active": false, "kinetic_energy": "O 76%, Ca 18%", "motion": "bends Si₃O₁₀ groups"}, {"frequency_cm-1": 361, "symmetry": "Ag", "relative_intensity": null, "raman_active": true, "kinetic_energy": "O 87%", "motion": "bends Si₃O₁₀ groups"}, {"frequency_cm-1": 367, "symmetry": "Au (∥ b)", "relative_intensity": 0, "raman_active": false, "kinetic_energy": "O 61%, Ca 24%", "motion": "bends Si₃O₁₀ groups"}, {"frequency_cm-1": 372, "symmetry": "Au (∥ b)", "relative_intensity": 3, "raman_active": false, "kinetic_energy": "O 73%, Ca 22%", "motion": "bends Si₃O₁₀ groups"}, {"frequency_cm-1": 377, "symmetry": "Bg", "relative_intensity": null, "raman_active": true, "kinetic_energy": "O 89%", "motion": "bends Si₃O₁₀ groups"}, {"frequency_cm-1": 391, "symmetry": "Ag", "relative_intensity": null, "raman_active": true, "kinetic_energy": "O 95%", "motion": "bends Si₃O₁₀ groups"}, {"frequency_cm-1": 409, "symmetry": "Bu (⊥ b)", "relative_intensity": 10, "raman_active": false, "kinetic_energy": "O 88%", "motion": "bends Si₃O₁₀ groups"}, {"frequency_cm-1": 410, "symmetry": "Au (∥ b)", "relative_intensity": 0, "raman_active": false, "kinetic_energy": "O 89%", "motion": "bends Si₃O₁₀ groups"}, {"frequency_cm-1": 428, "symmetry": "Bu (⊥ b)", "relative_intensity": 56, "raman_active": false, "kinetic_energy": "O 67%, Si 32%", "motion": "bends Si₃O₁₀ groups"}, {"frequency_cm-1": 432, "symmetry": "Au (∥ b)", "relative_intensity": 9, "raman_active": false, "kinetic_energy": "O 89%", "motion": "bends Si₃O₁₀ groups"}, {"frequency_cm-1": 432, "symmetry": "Ag", "relative_intensity": null, "raman_active": true, "kinetic_energy": "O 89%", "motion": "bends Si₃O₁₀ groups"}, {"frequency_cm-1": 435, "symmetry": "Bg", "relative_intensity": null, "raman_active": true, "kinetic_energy": "O 73%, Si 26%", "motion": "bends Si₃O₁₀ groups"}, {"frequency_cm-1": 440, "symmetry": "Bu (⊥ b)", "relative_intensity": 20, "raman_active": false, "kinetic_energy": "O 75%, Si 19%", "motion": "bends Si₃O₁₀ groups"}, {"frequency_cm-1": 485, "symmetry": "Bg", "relative_intensity": null, "raman_active": true, "kinetic_energy": "O 70%, Si 27%", "motion": "bends Si₃O₁₀ groups"}, {"frequency_cm-1": 488, "symmetry": "Bu (⊥ b)", "relative_intensity": 0, "raman_active": false, "kinetic_energy": "O 87%", "motion": "bends Si₃O₁₀ groups"}, {"frequency_cm-1": 493, "symmetry": "Au (∥ b)", "relative_intensity": 0, "raman_active": false, "kinetic_energy": "O 73%, Si 22%", "motion": "bends Si₃O₁₀ groups"}, {"frequency_cm-1": 499, "symmetry": "Bg", "relative_intensity": null, "raman_active": true, "kinetic_energy": "O 92%", "motion": "bends Si₃O₁₀ groups"}, {"frequency_cm-1": 501, "symmetry": "Ag", "relative_intensity": null, "raman_active": true, "kinetic_energy": "O 76%, Si 23%", "motion": "bends Si₃O₁₀ groups"}, {"frequency_cm-1": 508, "symmetry": "Au (∥ b)", "relative_intensity": 2, "raman_active": false, "kinetic_energy": "O 76%, Si 20%", "motion": "bends Si₃O₁₀ groups"}, {"frequency_cm-1": 514, "symmetry": "Ag", "relative_intensity": null, "raman_active": true, "kinetic_energy": "O 80%, Si 17%", "motion": "bends Si₃O₁₀ groups"}, {"frequency_cm-1": 519, "symmetry": "Bu (⊥ b)", "relative_intensity": 11, "raman_active": false, "kinetic_energy": "O 77%, Si 21%", "motion": "bends Si₃O₁₀ groups"}, {"frequency_cm-1": 524, "symmetry": "Au (∥ b)", "relative_intensity": 4, "raman_active": false, "kinetic_energy": "O 71%, Si 26%", "motion": "bends Si₃O₁₀ groups"}, {"frequency_cm-1": 543, "symmetry": "Bg", "relative_intensity": null, "raman_active": true, "kinetic_energy": "O 84%", "motion": "bends Si₃O₁₀ groups"}, {"frequency_cm-1": 557, "symmetry": "Ag", "relative_intensity": null, "raman_active": true, "kinetic_energy": "O 75%, Si 23%", "motion": "bends Si₃O₁₀ groups"}, {"frequency_cm-1": 569, "symmetry": "Bu (⊥ b)", "relative_intensity": 3, "raman_active": false, "kinetic_energy": "O 76%, Si 22%", "motion": "bends Si₃O₁₀ groups"}, {"frequency_cm-1": 572, "symmetry": "Bg", "relative_intensity": null, "raman_active": true, "kinetic_energy": "O 79%, Si 21%", "motion": "bends Si₃O₁₀ groups"}, {"frequency_cm-1": 681, "symmetry": "Bu (⊥ b)", "relative_intensity": 3, "raman_active": false, "kinetic_energy": "Si 57%, O 43%", "motion": "stretches Si–O"}, {"frequency_cm-1": 687, "symmetry": "Au (∥ b)", "relative_intensity": 13, "raman_active": false, "kinetic_energy": "O 71%, Si 28%", "motion": "stretches Si–O symmetrically"}, {"frequency_cm-1": 691, "symmetry": "Ag", "relative_intensity": null, "raman_active": true, "kinetic_energy": "O 71%, Si 29%", "motion": "stretches Si–O symmetrically"}, {"frequency_cm-1": 692, "symmetry": "Bg", "relative_intensity": null, "raman_active": true, "kinetic_energy": "Si 54%, O 46%", "motion": "stretches Si–O"}, {"frequency_cm-1": 827, "symmetry": "Bu (⊥ b)", "relative_intensity": 98, "raman_active": false, "kinetic_energy": "O 74%, Si 26%", "motion": "stretches Si–O"}, {"frequency_cm-1": 837, "symmetry": "Bg", "relative_intensity": null, "raman_active": true, "kinetic_energy": "O 70%, Si 29%", "motion": "stretches Si–O"}, {"frequency_cm-1": 850, "symmetry": "Au (∥ b)", "relative_intensity": 2, "raman_active": false, "kinetic_energy": "O 87%", "motion": "stretches Si–O symmetrically"}, {"frequency_cm-1": 854, "symmetry": "Ag", "relative_intensity": null, "raman_active": true, "kinetic_energy": "O 89%", "motion": "stretches Si–O symmetrically"}, {"frequency_cm-1": 899, "symmetry": "Bu (⊥ b)", "relative_intensity": 8, "raman_active": false, "kinetic_energy": "O 81%, Si 18%", "motion": "stretches Si–O"}, {"frequency_cm-1": 905, "symmetry": "Bg", "relative_intensity": null, "raman_active": true, "kinetic_energy": "O 81%, Si 19%", "motion": "stretches Si–O"}, {"frequency_cm-1": 912, "symmetry": "Bg", "relative_intensity": null, "raman_active": true, "kinetic_energy": "O 58%, Si 42%", "motion": "stretches Si–O antisymmetrically"}, {"frequency_cm-1": 913, "symmetry": "Ag", "relative_intensity": null, "raman_active": true, "kinetic_energy": "O 59%, Si 41%", "motion": "stretches Si–O antisymmetrically"}, {"frequency_cm-1": 918, "symmetry": "Bu (⊥ b)", "relative_intensity": 100, "raman_active": false, "kinetic_energy": "O 56%, Si 43%", "motion": "stretches Si–O antisymmetrically"}, {"frequency_cm-1": 924, "symmetry": "Au (∥ b)", "relative_intensity": 15, "raman_active": false, "kinetic_energy": "O 80%, Si 19%", "motion": "stretches Si–O"}, {"frequency_cm-1": 929, "symmetry": "Ag", "relative_intensity": null, "raman_active": true, "kinetic_energy": "O 71%, Si 29%", "motion": "stretches Si–O"}, {"frequency_cm-1": 936, "symmetry": "Au (∥ b)", "relative_intensity": 12, "raman_active": false, "kinetic_energy": "O 68%, Si 32%", "motion": "stretches Si–O symmetrically"}, {"frequency_cm-1": 936, "symmetry": "Ag", "relative_intensity": null, "raman_active": true, "kinetic_energy": "O 73%, Si 27%", "motion": "stretches Si–O"}, {"frequency_cm-1": 961, "symmetry": "Au (∥ b)", "relative_intensity": 53, "raman_active": false, "kinetic_energy": "O 58%, Si 42%", "motion": "stretches Si–O antisymmetrically"}, {"frequency_cm-1": 980, "symmetry": "Ag", "relative_intensity": null, "raman_active": true, "kinetic_energy": "O 54%, Si 46%", "motion": "stretches Si–O antisymmetrically"}, {"frequency_cm-1": 983, "symmetry": "Bu (⊥ b)", "relative_intensity": 4, "raman_active": false, "kinetic_energy": "O 52%, Si 47%", "motion": "stretches Si–O antisymmetrically"}, {"frequency_cm-1": 989, "symmetry": "Bg", "relative_intensity": null, "raman_active": true, "kinetic_energy": "O 55%, Si 45%", "motion": "stretches Si–O antisymmetrically"}, {"frequency_cm-1": 999, "symmetry": "Au (∥ b)", "relative_intensity": 37, "raman_active": false, "kinetic_energy": "O 55%, Si 45%", "motion": "stretches Si–O antisymmetrically"}, {"frequency_cm-1": 1002, "symmetry": "Bu (⊥ b)", "relative_intensity": 24, "raman_active": false, "kinetic_energy": "O 54%, Si 46%", "motion": "stretches Si–O antisymmetrically"}, {"frequency_cm-1": 1026, "symmetry": "Bg", "relative_intensity": null, "raman_active": true, "kinetic_energy": "O 53%, Si 47%", "motion": "stretches Si–O antisymmetrically"}]}, "structure": {"cell": {"a": 16.286, "b": 5.134, "c": 11.315, "beta": 93.16}, "sites": [["Na", "8f", 0.0441, 0.232, 0.9656], ["Ca", "4c", 0.25, 0.25, 0], ["Ca", "8f", 0.1519, 0.2363, 0.7074], ["Si", "4e", 0, 0.2042, 0.25], ["Si", "8f", 0.1512, 0.312, 0.3964], ["O", "8f", 0.043, 0.0366, 0.1507], ["O", "8f", 0.0677, 0.4146, 0.314], ["O", "8f", 0.1413, 0.4392, 0.5261], ["O", "8f", 0.1554, -0.0004, 0.3909], ["O", "8f", 0.227, 0.4635, 0.3375]], "relaxed_in": "r²SCAN", "starting_structure": "a measured one from the Crystallography Open Database"}, "ground_state": {"method": "r²SCAN", "program": "dft", "energy_above_hull_meV_per_atom": 0, "magnetic_order": "none"}, "notes_on_the_results": {"notes": ["The second strongest line, at 827 cm⁻¹, is 98% as strong as the strongest, so a small error could make them change places.", "The Born charges, as means over directions and each element's atoms, are 1.07 for Na, 2.33 for Ca, 2.91 for Si and −1.79 for O. A line's dipole needn't follow from the mean Born charges, since their principal values run from 1.81 to 2.71 for Ca and from −2.73 to −1.14 for O."]}, "run_times": {"this_property": ["r²SCAN DFPT Γ-point phonons, permittivity and Born charges with their ground state (36 atoms, 24 k-points, further k-points of its own for the field's response): 7 s on one H100 GPU."]}}